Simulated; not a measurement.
{"step": "Al–O + H₂O → Al–OH + H–O", "site": "one of the stack's own Al–O bonds", "place": "0.3 Å into the amorphous Al₂O₃ from interface 2, amorphous HfO₂ over amorphous Al₂O₃", "stack": "amorphous HfO₂ on amorphous Al₂O₃", "series": ["the reactions of one bond (at Al144–O202, one of the stack's own Al–O bonds) in a stack of amorphous HfO₂ on amorphous Al₂O₃, by the reagent"], "model": "The clean cell has 250 atoms and is 11.0 × 11.0 Å in the plane. It repeats 12 Å of amorphous HfO₂ and 11 Å of amorphous Al₂O₃, with no vacuum. The periodic stack has 12 Å of amorphous HfO₂ and 11 Å of amorphous Al₂O₃, with two abrupt interfaces and no hydrogen. Both glasses were melted and quenched together, with walls to keep their cations from mixing, on the learned potential NEP89, and then annealed on the learned potential PET-MAD, while a restraint kept the layers from polarising along the normal. This one was chosen from 8 that r²SCAN relaxed, by their energies, gaps, built-in fields and odd coordinations. r²SCAN aged it by keeping whichever of 210 local disturbances lowered it, and relaxed its atoms and its period at a fixed area. It is one model of many possible local structures.", "method": "Plane-wave PAW DFT in our DFT code, with waves that fade out about a cutoff of 510 eV and end at 561, the one k-point (¼, ¼, ¼) and 0.01 eV of Gaussian smearing. A model of springs sketched routes for this step, with its possible partners and the sides from which they meet. A learned potential followed those, and proposed 2 routes. The meta-GGA r²SCAN took a single point at each one's top, and relaxed the ends of the lowest 1, with all atoms free in a fixed lattice. It ran a climbing-image nudged elastic band of five inner images on 1 of them. The screened hybrid HSE06 then relaxed that route's ends and band again. The values in the double range-separated hybrid HISS are single points on HSE06's structures. The values in r²SCAN+rVV10 and the GGA RPBE are single points on r²SCAN's structures. The periodic images of each stage's fitted dipole are removed by this study's own model of layered dielectrics. Every functional's start, top and end were solved with a search for lower electronic states. This is one step at one site of one model, and another mechanism can be lower. The energies have no vibrations, tunnelling or temperature.", "known_errors": "Against 10 measured activation energies of H₂'s reaction with dangling bonds and of the H's loss, with zero-point terms, HSE06 was 0.35 eV off on average (16% of their size). That missed our marks, but beat predicting no change between like cases. The others' mean misses were: HISS 0.36 eV (17%), r²SCAN 0.39 eV (18%). At the Si and Ge of a channel, its barriers counted from H₂ in the gas were on average 0.33 eV too low (21%), and its energies to free an H atom 0.48 eV too high (18%). Some of the measured barriers count from H₂ dissolved in the oxide, which could move that first error by 0.1 eV (6%) either way. Those are all in Si, SiGe, SiC or SiO₂, and no other material's, passivant's or step's energy was checked. In 162 cases drawn at random, a wider search from another seed found a top over 0.1 eV lower in r²SCAN for 11, by up to 1.05 eV (65% of its barrier). In 124 cases, VASP's r²SCAN barrier on the same structures differed by 0.01 eV on average (0.9%).", "conventions": "The reaction energy is the end's less the start's. Each is this route's own local minimum, with the reactants or the products side by side, and their lowest form can lie well under it. Atoms keep their numbers in the clean stack, but for added ones and the site's own H, which follow those, and z runs across the layers. Each near atom is given in one periodic image, so a bond may cross the cell's edge. An IAO charge is an atom's charge in our DFT code's intrinsic atomic orbitals.", "bonds_in_HSE06": {"broken": ["Al144–O202", "O251–H253"], "formed": ["O202–H253"]}, "barrier_eV": {"HSE06": 0.82, "HISS": 0.83, "r²SCAN": 0.88, "r²SCAN+rVV10": 0.91, "RPBE": 1.06}, "reverse_barrier_eV": {"HSE06": 0.08, "HISS": 0.12, "r²SCAN": 0.07, "r²SCAN+rVV10": 0.08, "RPBE": 0.1}, "reaction_energy_eV": {"HSE06": 0.75, "HISS": 0.71, "r²SCAN": 0.81, "r²SCAN+rVV10": 0.83, "RPBE": 0.96}, "eV over the neutral site alone and H₂O in the gas": {"start": {"HSE06": 0.32, "HISS": 0.24, "r²SCAN": 0.01, "r²SCAN+rVV10": -0.28, "RPBE": 0.96}, "top": {"HSE06": 1.14, "HISS": 1.08, "r²SCAN": 0.9, "r²SCAN+rVV10": 0.63, "RPBE": 2.02}, "end": {"HSE06": 1.06, "HISS": 0.95, "r²SCAN": 0.83, "r²SCAN+rVV10": 0.55, "RPBE": 1.92}}, "agreement_of_the_functionals": {"spread_of_the_barrier": "0.24 eV, or 29% of HSE06's barrier", "all_give_the_reaction_energy_one_sign": true}, "paths": {"HSE06": {"distance_along_it_angstrom": [0.0, 0.61, 1.15, 1.69, 2.3, 2.71, 3.16], "uncorrected_energy_eV": [0.0, 0.04, 0.14, 0.44, 0.81, 0.74, 0.74], "lengths_angstrom": {"Al144–O202": [2.26, 2.57, 2.8, 2.9, 2.9, 2.89, 2.8], "Al144–O251": [2.01, 2.0, 1.96, 1.92, 1.86, 1.85, 1.87], "O202–H253": [2.57, 2.54, 2.37, 1.84, 1.18, 1.01, 1.0], "O251–H253": [0.98, 0.98, 0.97, 0.97, 1.18, 1.44, 1.48]}}, "r²SCAN": {"distance_along_it_angstrom": [0.0, 0.55, 1.07, 1.67, 2.21, 2.57, 3.02], "uncorrected_energy_eV": [0.0, 0.04, 0.15, 0.52, 0.88, 0.82, 0.81], "lengths_angstrom": {"Al144–O202": [2.2, 2.48, 2.74, 2.85, 2.84, 2.83, 2.75], "Al144–O251": [2.02, 2.0, 1.96, 1.92, 1.87, 1.86, 1.88], "O202–H253": [2.59, 2.55, 2.37, 1.78, 1.18, 1.03, 1.01], "O251–H253": [0.99, 0.99, 0.97, 0.97, 1.2, 1.43, 1.49]}}}, "hydrogen's_vibrations_in_r²SCAN": {"moving_atoms_with_all_others_held": ["H253"], "harmonic_modes_per_cm": {"start": [1004, 1238, 3127], "top": ["445i", 1285, 1666], "end": [818, 1326, 2815]}, "zero_point_energy_to_add_eV": {"barrier": {"H": -0.15, "D": -0.106}, "reverse_barrier": {"H": -0.124, "D": -0.088}, "reaction_energy": {"H": -0.025, "D": -0.018}}}, "rates": {"about": "Estimates as (kT/h) exp(−barrier/kT), with any zero-point term above, and with no entropy or tunnelling. They are for atoms that already lie as at that end, so the supply of a reactant isn't in them. A barrier under 0.15 eV has none, nor has a path with no top between its ends, or an end that is held or that lies over a dip. The isotope ratio is from the harmonic partition functions of the modes above. An error of 0.1 eV is a factor of 18 at 125 °C, and of 6 at 400 °C.", "forward at 125 °C": {"log10_per_second": {"HSE06": 4.4, "HISS": 4.3, "r²SCAN": 3.7, "r²SCAN+rVV10": 3.3, "RPBE": 1.4}, "spread_in_decades": 3.0, "rate_over_that_with_D_for_every_moving_H": 3.8}, "forward at 400 °C": {"log10_per_second": {"HSE06": 8.1, "HISS": 8.1, "r²SCAN": 7.7, "r²SCAN+rVV10": 7.5, "RPBE": 6.3}, "spread_in_decades": 1.8, "rate_over_that_with_D_for_every_moving_H": 2.3}}, "electrons_in_HSE06": {"gap of amorphous HfO₂, eV": 5.55, "start": {"iao_charges": {"O251": -0.64, "H252": 0.38, "H253": 0.38, "Al144": 1.24, "O202": -0.8}}, "top": {"iao_charges": {"O251": -0.74, "H252": 0.38, "H253": 0.38, "Al144": 1.26, "O202": -0.79}}, "end": {"iao_charges": {"O251": -0.79, "H252": 0.38, "H253": 0.39, "Al144": 1.25, "O202": -0.75}}}, "ends_in_HSE06": {"start": [{"atom": "O251", "bonds_angstrom": {"H253": 0.985, "H252": 1.032, "Al144": 2.013, "Hf38": 2.397}, "bond_angles_degrees": [85.1, 102.8, 112.5, 116.9, 119.7, 120.5]}, {"atom": "H252", "bonds_angstrom": {"O251": 1.032}}, {"atom": "H253", "bonds_angstrom": {"O251": 0.985}}, {"atom": "Al144", "bonds_angstrom": {"O198": 1.849, "O225": 1.874, "O108": 1.932, "O214": 1.936, "O251": 2.013, "O202": 2.258}}, {"atom": "O202", "bonds_angstrom": {"Al170": 1.716, "Hf38": 1.979, "Al144": 2.258}, "bond_angles_degrees": [89.7, 123.4, 132.5]}], "end": [{"atom": "O251", "bonds_angstrom": {"H252": 0.99, "Al144": 1.868, "Hf38": 2.273}, "bond_angles_degrees": [97.0, 114.2, 116.2]}, {"atom": "H252", "bonds_angstrom": {"O251": 0.99}}, {"atom": "H253", "bonds_angstrom": {"O202": 1.004}}, {"atom": "Al144", "bonds_angstrom": {"O108": 1.804, "O198": 1.834, "O251": 1.868, "O225": 1.875, "O214": 2.056}}, {"atom": "O202", "bonds_angstrom": {"H253": 1.004, "Al170": 1.722, "Hf38": 2.087}, "bond_angles_degrees": [89.1, 98.6, 138.2]}]}, "near_atoms_in_HSE06_angstrom": {"start": {"H253": [0.6, 0.18, -1.03], "O202": [-0.77, -0.05, 1.13], "O251": [1.18, 0.1, -0.24], "H252": [2.12, 0.0, -0.66], "Hf38": [0.6, -1.43, 1.52], "Al144": [0.84, 1.53, 1.12], "Al170": [-2.13, -0.33, 0.12], "O225": [-0.12, 2.44, -0.21], "O112": [0.26, 0.69, -2.58], "O233": [-2.08, -0.16, -1.64], "O214": [1.89, 0.15, 1.98], "Al151": [0.4, 2.42, -1.94], "Al166": [-0.93, -0.58, -2.89], "O80": [0.09, -1.95, -2.45], "O120": [-0.52, -2.87, 0.04], "O189": [2.6, -1.99, 0.66], "O177": [-3.21, 1.04, 0.2], "O174": [3.2, -0.29, -1.57], "O198": [0.46, 1.98, 2.88], "O235": [2.16, 2.06, -1.91], "Al139": [2.11, 0.61, -2.99], "O219": [0.36, -1.2, 3.62], "O204": [-3.25, -1.68, 0.34], "O108": [2.27, 2.83, 1.07], "O109": [-3.09, 0.01, 2.72], "Al135": [3.45, -2.12, -0.97], "O230": [4.53, 0.41, 0.91], "Al143": [4.75, 0.34, -0.86]}, "top, those over 0.1 Å from the start": {"H253": [0.0, 0.0, 0.0], "O202": [-0.81, -0.4, 0.76], "O251": [1.13, 0.34, -0.05], "H252": [1.93, 0.12, -0.62], "Hf38": [0.74, -1.28, 1.67], "Al144": [1.05, 1.8, 1.1], "Al170": [-2.32, -0.48, -0.03], "O225": [-0.07, 2.55, -0.18], "O233": [-2.22, -0.22, -1.76], "O214": [2.04, 0.24, 2.09], "O120": [-0.82, -3.11, -0.08], "O174": [3.09, -0.26, -1.53], "O198": [0.54, 2.04, 2.84], "O219": [0.25, -1.02, 3.61], "O204": [-3.43, -1.74, 0.34], "O108": [2.41, 2.98, 1.1]}, "end, those over 0.1 Å from the start": {"H253": [-0.38, 0.15, 0.13], "O202": [-0.94, -0.21, 0.88], "O251": [1.09, 0.25, -0.05], "H252": [1.92, 0.11, -0.57], "Hf38": [0.69, -1.32, 1.54], "Al144": [1.07, 1.73, 1.09], "Al170": [-2.4, -0.46, 0.01], "O225": [-0.07, 2.53, -0.18], "O112": [0.2, 0.73, -2.65], "O233": [-2.19, -0.2, -1.71], "O214": [2.02, 0.2, 2.07], "O120": [-0.63, -2.92, 0.02], "O177": [-3.32, 1.0, 0.15], "O198": [0.54, 2.03, 2.82], "O219": [0.22, -1.04, 3.52], "O204": [-3.42, -1.79, 0.35], "O108": [2.4, 2.95, 1.09], "Al135": [3.37, -2.06, -0.99]}}, "run_times": ["r²SCAN relaxation in our DFT code (250 atoms): 68 s on 16 vCPUs (AMD EPYC).", "r²SCAN single point with a search for lower states in our DFT code, 4 runs (250 to 253 atoms): 233 to 613 s each on 16 vCPUs (AMD EPYC, Intel Xeon).", "sketches of the reaction's routes from a model of springs: 3 s on 2 vCPUs (Intel Xeon).", "searches for saddles and their ends with a learned potential, and not DFT (253 atoms): 36 s on one shared H100.", "r²SCAN single point in our DFT code, 2 runs (253 atoms): 87 to 96 s each on 16 vCPUs (Intel Xeon).", "r²SCAN relaxation of a reaction's end in our DFT code, 2 runs (253 atoms): 118 to 242 s each on 16 vCPUs (AMD EPYC).", "r²SCAN elastic band in our DFT code (253 atoms): 980 s on 16 vCPUs (AMD EPYC).", "HSE06 relaxation in our DFT code (250 atoms): 497 s on 16 vCPUs (AMD EPYC).", "HSE06 single point with a search for lower states in our DFT code (250 atoms): 50 s on one H200.", "HSE06 relaxation of a reaction's end in our DFT code, 2 runs (253 atoms): 823 to 1,090 s each on 16 vCPUs (Intel Xeon).", "HSE06 elastic band in our DFT code (253 atoms): 91 s on one H100.", "HSE06 single point with a search for lower states in our DFT code, 3 runs (253 atoms): 50 to 57 s each on one H100.", "HISS single point with a search for lower states in our DFT code, 3 runs (253 atoms): 66 to 115 s each on one H100.", "HISS single point with a search for lower states in our DFT code (250 atoms): 88 s on one H200.", "RPBE single point with a search for lower states in our DFT code, 4 runs (250 to 253 atoms): 125 to 210 s each on 16 vCPUs (AMD EPYC).", "r²SCAN+rVV10 single point with a search for lower states in our DFT code, 4 runs (250 to 253 atoms): 179 to 223 s each on 16 vCPUs (AMD EPYC, Intel Xeon).", "r²SCAN displacements of hydrogen in our DFT code, 3 runs (253 atoms): 169 to 282 s each on 16 vCPUs (AMD EPYC, Intel Xeon, Intel Xeon 6975P-C)."]}